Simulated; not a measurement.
{"property": "adsorption energy", "adsorbate": "PH3", "adsorbate_name": "phosphine", "adsorbate_formula": "H3P", "surface": "Mo(110), with half a layer of O in threefold hollows (2×1)", "series": ["Adsorption of the hydrides of Si, P, S and Cl on Mo(110), with half a layer of O in threefold hollows (2×1), changing the element", "Adsorption of the hydrides of group 15 on Mo(110), with half a layer of O in threefold hollows (2×1), changing the element", "Adsorption of PH3 on metals with adsorbed O, changing the metal, with its usual cover of O", "Adsorption of PH3 on the metals, nitrides and oxides that meet in selective deposition, changing the surface"], "definition": "The energy of the slab with one adsorbate, less those of the relaxed clean slab and the free adsorbate, so that a negative one means binding. It has no zero-point, thermal or spin–orbit term.", "method": "Plane-wave PAW DFT, with a dipole correction and Gaussian smearing of 0.2 eV, extrapolated to none. r²SCAN+rVV10 relaxed the slabs at a cutoff of 570 eV with a Γ-centred 3×3 mesh. rev-vdW-DF2, vdW-DF2 and RPBE each relaxed the lowest structure and its references again, with no search of its own (so a looser form may be lower in it) and with the slab scaled to its own lattice, at 510 eV (570 for vdW-DF2). The free adsorbate is in a box, at Γ with 0.01 eV of smearing. The DFT code's cutoffs are the middle of a smooth edge, and its single points have its search for lower electronic states. The slab's runs have no spin.", "slab": "The slab was cut from the bulk crystal, with 4 atomic layers. The lowest 2 are held at the bulk's places. Its cell has 64 Mo and 8 O, and one adsorbate on one side, which is 0.89 per nm².", "search": "The learned potential PET-MAD with D3 and another learned potential proposed poses from 208 starts and 48 further moves. DFT took a few steps in 10 trials, and went on to relax 5. The search was for the whole molecule, and didn't look for its reactions, whose products may lie much lower. Starts were put in contact, so a barrier may lie between the gas and a structure here.", "known_errors": "This sort of face wasn't checked against measurements. On others r²SCAN+rVV10 mostly bound small adsorbates too strongly, with mean errors of 23% for atoms, radicals and CO on bare metals, 31% for other molecules there and 41% on bare conducting compounds. Against the RPA on its own structures, on Cu, Ru, Mo and TiN, r²SCAN+rVV10 bound molecules more strongly by 0.42 eV on average (44%, in 38 cases), and atoms and radicals by 0.45 eV (12%, in 17). rev-vdW-DF2 did so by 21% and 13%. In 70 random cases, two searches that were at least as thorough as this one differed by over 0.05 eV in five (by up to 1.2 eV, or about 50%), and in a sixth only one of them found a minimum with the molecule whole. So a lower structure is missed in a few per cent or more. In 25 cases, 1.3 to 2 times the area moved the energy by 0.02 eV on average (1%), and 0.19 at most. On ten metallic faces two more held layers moved CO's and O's energies by 0.06 eV on average (2%), and by 0.13 at most.", "notes": ["The pattern of O is borrowed from W(110)."], "adsorption_energy_eV": {"r²SCAN+rVV10": -1.16, "rev-vdW-DF2": -1.07, "vdW-DF2": -0.7, "RPBE": -0.47}, "agreement": "The 4 functionals agree on the sign. They span 0.69 eV, or 59% of r²SCAN+rVV10's value.", "log10_of_the_desorption_rate_per_s": {"about": "Only an estimate, which takes the binding energy for the barrier. Its prefactor of 1e15 per second is assumed, and could be off by two or three powers of ten. Each 0.1 eV of error in the energy is about another, and r²SCAN+rVV10 mostly binds too strongly, so the true rate is probably higher, and may lie outside the range. A reaction may come first.", "150 °C": {"r²SCAN+rVV10": 1, "range_over_the_functionals": [1, 9]}, "300 °C": {"r²SCAN+rVV10": 5, "range_over_the_functionals": [5, 11]}}, "in_r²SCAN+rVV10": {"geometry": {"about": "A bond here is a distance within 0.4 Å of the sum of two covalent radii, or 0.3 Å with H.", "binding": "Its P is bonded to 1 Mo of the surface.", "bonds_to_the_surface": {"adsorbate P (which had bonds to 3 H) to surface Mo (which had 1 O among its neighbours)": {"ang": [2.5], "bond_index_ICOBI": [0.5]}}, "height_of_its_lowest_P_over_the_outermost_O_ang": 1.37, "its_most_changed_bonds_free_and_adsorbed_ang": {"P–H": [[1.419, 1.409], [1.419, 1.412], [1.419, 1.413]]}, "angles_free_and_adsorbed_deg": {"at its bonded P": [[92.8, 92.8, 92.8], [98.4, 99.8, 100.4]]}, "largest_move_in_the_slab_but_for_H_ang": {"O": 0.15}, "shortest_distance_to_its_periodic_images_ang": 8.73}, "parts_of_the_energy_eV": {"straining_the_slab": 0.2, "straining_the_adsorbate": 0.08, "joining_the_two_in_those_shapes": -1.44}, "rVV10's_term_within_the_whole_eV": -0.25, "bader_charges_e": {"net_on_the_adsorbate's_atoms": 0.12, "at_its_closest_bonds_before_and_after": {"adsorbate P (which had bonds to 3 H)": [1.52, 1.6], "surface Mo (which had 1 O among its neighbours)": [0.37, 0.42]}}, "dipole_of_the_free_adsorbate_debye": 0.64, "work_function_clean_and_covered_eV": [5.17, 4.55], "d_band_centre_of_the_clean_site_from_the_fermi_level_eV": {"Mo": -0.37}, "vibrations": {"about": "Harmonic and unscaled. The slab is fixed but for atoms bonded to the adsorbate (unless 6.5 or more times as heavy as their partner), so some modes are partly the slab's. The zero-point change is with all of it fixed. The adsorbed list has only modes with over 12% of their kinetic energy on the adsorbate. Modes against the surface are rough, and those under 100 cm⁻¹ aren't listed.", "free_per_cm": [2404, 2403, 2392, 1132, 1132, 1000], "adsorbed_per_cm": [2451, 2416, 2410, 1100, 1091, 982, 522, 459, 278, 180, 135, 110], "change_of_zero_point_energy_on_adsorption_eV": 0.1}, "other_relaxed_structures": [{"binding": "Its P is bonded to 2 Mo of the surface.", "closest_bonds": ["adsorbate P (which had bonds to 3 H) to surface Mo (which had 2 O among its neighbours), 2.53 Å", "adsorbate P (which had bonds to 3 H) to surface Mo (which had 1 O among its neighbours), 2.94 Å"], "energy_from_the_same_zero_eV": -1.0}, {"binding": "Its H is near enough to the surface's Mo for a long or partial bond.", "closest_bonds": ["adsorbate H (which had bonds to 1 P) to surface Mo (which had 1 O among its neighbours), 2.49 Å"], "energy_from_the_same_zero_eV": -0.37}], "structure": {"about": "In Å, from the slab's nearest atom, with z along the outward normal.", "cell_ang": [[10.891, 0.0, 0.0], [-3.63, 10.268, 0.0], [0.0, 0.0, 25.0]], "adsorbate": ["P -0.52 -0.17 2.44", "H 0.52 -0.76 3.18", "H -0.60 1.06 3.12", "H -1.64 -0.82 3.00"], "nearest_atoms_of_the_slab": ["Mo 0.00 0.00 0.00", "O -3.09 -1.70 1.06", "O 1.58 0.93 1.11", "O 2.38 -1.69 1.08", "Mo -2.59 -0.06 -0.08", "O 0.54 3.44 1.05", "O -3.99 0.88 1.06", "Mo -1.66 -2.64 -0.07", "Mo -0.87 2.62 -0.14", "Mo 0.94 -2.51 -0.11"]}}, "as_the_other_functionals_relaxed_it": {"rev-vdW-DF2": {"lattice_longer_by_percent": 0.1, "bond_from_its_P_to_Mo_ang": 2.51}, "vdW-DF2": {"lattice_longer_by_percent": 2.7, "bond_from_its_P_to_Mo_ang": 2.62}, "RPBE": {"lattice_longer_by_percent": 1.0, "bond_from_its_P_to_Mo_ang": 2.55}}, "orbital_levels_from_the_vacuum_eV": {"about": "An empty level within 1.2 eV of the vacuum is left out.", "r²SCAN+rVV10": {"free_adsorbate": {"highest_filled": -6.95}}}, "runs_below": "They are those on the slab with its adsorbate, and any that ran out of memory. The references' had like inputs, and are left out with their warnings. The first steps were stopped after six on purpose, which the DFT code can call a failure.", "run_times": ["relaxations with a learned potential, and not DFT (76 atoms): 19 s on one shared H100.", "search for poses with the learned potential PET-MAD-S 1.6.0 and D3 (76 atoms): 520 s on 16 vCPUs (Intel Xeon).", "r²SCAN+rVV10 first steps from several poses in the DFT code, 3 runs (76 atoms): 933 to 2,007 s each on 8 vCPUs (AMD EPYC).", "r²SCAN+rVV10 relaxation, 2 runs (76 atoms): 571 to 686 s each on 8 vCPUs (AMD EPYC, Intel Xeon).", "r²SCAN+rVV10 forces at displaced structures, for vibrations, in the DFT code (76 atoms): 3,420 s on 8 vCPUs (AMD EPYC).", "run in the DFT code that needed more memory, 2 runs: 453 to 841 s each on 8 vCPUs (AMD EPYC, Intel Xeon).", "r²SCAN+rVV10 single point (76 atoms): 275 s on 16 vCPUs (AMD EPYC).", "r²SCAN+rVV10 single point, 2 runs (76 atoms): 503 to 686 s each on 8 vCPUs (AMD EPYC, Intel Xeon).", "rev-vdW-DF2 relaxation (76 atoms): 359 s on 8 vCPUs (AMD EPYC).", "rev-vdW-DF2 single point (76 atoms): 125 s on 8 vCPUs (Intel Xeon).", "vdW-DF2 relaxation (76 atoms): 484 s on 8 vCPUs (AMD EPYC).", "vdW-DF2 single point (76 atoms): 142 s on 8 vCPUs (AMD EPYC).", "RPBE relaxation (76 atoms): 500 s on 8 vCPUs (AMD EPYC).", "RPBE single point (76 atoms): 123 s on 8 vCPUs (Intel Xeon)."]}